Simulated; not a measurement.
{"material": "P4₁2₁2 SiO₂(100) on P6₃/mmc Ru(10-11)", "what": "A dielectric film's permittivity, and the inverse capacitance of its ideal interface, calculated in r²SCAN+rVV10", "check_against_measurements": "The interface capacitance from this method failed its check against measurements, so it is only an ideal, abrupt interface's and shouldn't be taken for a real device's. On six measured capacitors it did worse than guessing, being about 60 m²/F too low for two of amorphous Al₂O₃, for which sapphire stood in, and from 7 too low to 9 too high for the others. The permittivities were far better than guessing, but also missed the bars that were set beforehand: the static one through a few crystals with soft modes, and the electronic one narrowly.", "cell": {"method": "Both lattices are from r²SCAN+rVV10 in VASP, and the electrode is strained to fit the film. This is the pair's smallest fit, whose faces needn't be those that would grow. The learned potential PET-MAD, with D3's dispersion, relaxed 32 placings and chose the endings and how the two lie. r²SCAN+rVV10 in our DFT code then relaxed the stack to 0.01 eV/Å, within any symmetry that it nearly had, and with the electrode's last 3 Å held where that potential left it. The DFT runs have no spin. It wasn't searched for unstable modes, and nothing tests whether the two would react.", "film": {"bulk_lattice_lengths_A": [4.954, 4.954, 6.855], "atoms": 120, "thickness_between_outer_atoms_A": 23.3, "plane_at_the_interface_before_relaxing": "2 Si and 2 O"}, "electrode": {"bulk_lattice_lengths_A": [2.699, 2.699, 4.267], "atoms": 50, "thickness_between_outer_atoms_A": 8.3, "plane_at_the_interface_before_relaxing": "10 Ru", "strain_in_the_plane": "+1.8% and +1.6%"}, "shortest_distance_across": "2.10 Å, from the electrode's Ru to the film's O"}, "definitions": "The permittivity is along the film's normal. For a film of thickness t, 1/C per area is t/(ε ε₀) plus this one interface's inverse capacitance, and a capacitor's other interface adds its own. t counts from where the film would begin if all its atoms had the density of its middle, and each Å by which that plane is moved into the film adds 11.29/ε m²/F. A negative value only means that the film acts thinner than t. The added oxide thickness is the same quantity in Å of SiO₂. The electrode's imperfect screening is included. A small part of that, the Fermi level's rise within its bands, was worked out from its levels outside the program. Here t counts from 1.05 Å above the electrode's highest atom. Our DFT code's own output counts t from the input's dielectric_boundary, midway between the two sides, and lacks that small part, so it prints another value.", "with_relaxed_ions": {"method": "r²SCAN+rVV10, on 3×3 k-points with 0.15 eV of Gaussian smearing. A charged sheet over the film draws in 3×10¹² electrons per cm², and the values come from a straight line through the potential's change in the film. The ions relax in its field, at 0 K, with the film free along its normal and in shear but clamped in its plane. Constant forces cancel those that the first relaxation left.", "program": "Our DFT code (PAW, 500 eV)", "known_error": "The permittivity was a median of 4% from measurements at room temperature, on 39 crystals, but four of the five measured above 30 came out 18 to 110% too high. The inverse capacitance failed its check, and in trials on about 40 stacks a thicker film, a tighter relaxation or an electrode's finer k-mesh moved it by up to 0.8 m²/F, but for one that then fell into another structure.", "warnings": ["Some of these results are doubtful; see the notes after them."], "errors_from_the_lines_bend_and_any_leak_alone": {"permittivity": 0.04, "inverse_capacitance_m2_per_F": 0.3}, "static_permittivity": 4.11, "inverse_interface_capacitance_m2_per_F": -1.8, "added_oxide_thickness_A": -0.6, "notes_on_the_results": {"warnings": ["The gate stack's results may be inaccurate because the permittivity varies by 1.0% near the middle of the film. Use a thicker film of one material."]}}, "with_frozen_ions": {"method": "r²SCAN+rVV10, on 3×3 k-points with 0.15 eV of Gaussian smearing. A charged sheet over the film draws in 3×10¹² electrons per cm², and the values come from a straight line through the potential's change in the film. The ions are frozen.", "program": "Our DFT code (PAW, 500 eV)", "known_error": "The permittivity was 5% too high on average, against 36 measured crystals. This inverse capacitance wasn't compared with measurements. A k-mesh twice as fine moved it by up to 0.3 m²/F on ten electrodes. VASP repeated it within 0.5 on five of the six stacks that had a value in both codes.", "errors_from_the_lines_bend_and_any_leak_alone": {"permittivity": 0.005, "inverse_capacitance_m2_per_F": 0.1}, "electronic_permittivity": 2.27, "inverse_interface_capacitance_m2_per_F": -2.1, "added_oxide_thickness_A": -0.7}, "bulk_crystal": {"method": "The dielectric response of the film's bulk crystal in r²SCAN+rVV10, along the film's normal, at 0 K and in a fixed cell", "program": "our DFT code", "known_error": "Against measurements, the electronic value was 5% too high on average (41 crystals). The static one was a median of 5% off (43), but up to 60% too high where a mode is soft, and over three times too high in rutile.", "pressure_at_this_lattice_GPa": -0.6, "static_permittivity": 4.1, "electronic_permittivity": 2.25}, "structure": {"about": "As relaxed above. The first 120 atoms are the film's.", "cell_in_the_plane_A": [[4.954, 6.855], [-4.954, 6.855]], "symbols": "O Si O O Si O O Si O O Si O O Si O O Si O O Si O O Si O O Si O O Si O O Si O O Si O O Si O O Si O O Si O O Si O O Si O O Si O O Si O O Si O O Si O O Si O O Si O O Si O O Si O O Si O O Si O O Si O O Si O O Si O O Si O O Si O O Si O O Si O O Si O O Si O O Si O O Si O O Si O O Si O Ru Ru Ru Ru Ru Ru Ru Ru Ru Ru Ru Ru Ru Ru Ru Ru Ru Ru Ru Ru Ru Ru Ru Ru Ru Ru Ru Ru Ru Ru Ru Ru Ru Ru Ru Ru Ru Ru Ru Ru Ru Ru Ru Ru Ru Ru Ru Ru Ru Ru", "positions_A": "0.98 3.51 39.01; -1.00 6.54 38.37; 0.51 6.23 38.56; 2.92 5.43 38.59; 1.39 4.79 38.31; -1.44 7.99 37.95; 1.33 4.71 36.64; -1.59 8.55 36.41; -3.10 8.95 36.12; -0.62 9.80 36.12; 0.91 3.39 35.83; -1.17 7.22 35.56; 1.05 3.77 34.26; -1.03 6.77 34.01; 0.49 6.34 33.73; 2.96 5.53 33.69; 1.44 5.08 33.40; -1.43 8.05 33.11; 1.29 4.67 31.84; -1.57 8.51 31.56; -3.10 8.96 31.30; -0.62 9.78 31.27; 0.91 3.37 30.96; -1.20 7.25 30.64; 1.08 3.80 29.41; -1.04 6.78 29.10; 0.49 6.35 28.84; 2.97 5.55 28.77; 1.45 5.09 28.51; -1.44 8.03 28.16; 1.27 4.65 26.97; -1.59 8.50 26.62; -3.11 8.96 26.36; -0.63 9.77 26.34; 0.90 3.38 26.05; -1.21 7.25 25.67; 1.07 3.84 24.51; -1.05 6.79 24.13; 0.49 6.37 23.88; 2.97 5.58 23.85; 1.45 5.11 23.58; -1.45 8.03 23.18; 1.30 4.65 22.04; -1.61 8.48 21.64; -3.13 8.97 21.39; -0.62 9.72 21.33; 0.88 3.39 21.12; -1.29 7.21 20.70; 0.99 3.85 19.57; -1.05 6.78 19.17; 0.50 6.39 18.96; 2.98 5.49 19.13; 1.47 5.13 18.70; -1.41 8.07 18.24; 1.48 4.78 17.11; -1.57 8.41 16.67; -3.01 9.15 16.42; -0.43 9.49 16.22; 0.83 3.58 16.20; -1.48 7.05 15.78; 0.97 10.36 39.02; 3.96 6.55 38.36; -4.44 6.23 38.56; -2.04 5.41 38.60; -3.57 4.79 38.31; 3.53 8.01 37.96; 1.34 11.56 36.65; 3.37 8.55 36.42; 1.85 8.95 36.13; -0.62 2.94 36.11; 0.91 10.24 35.84; 3.78 7.21 35.58; 1.04 10.61 34.27; 3.93 6.78 34.02; -4.46 6.33 33.76; -1.99 5.50 33.71; -3.51 5.07 33.41; 3.57 8.09 33.14; 1.29 11.53 31.86; 3.39 8.51 31.59; 1.86 8.96 31.35; -0.62 2.92 31.24; 0.91 10.21 30.99; 3.73 7.21 30.70; 1.08 10.61 29.44; 3.93 6.79 29.15; -4.45 6.32 28.93; -1.97 5.49 28.81; -3.51 5.07 28.56; 3.63 8.11 28.27; 1.24 11.52 27.01; 3.39 8.52 26.72; 1.85 8.96 26.54; -0.63 2.91 26.31; 0.91 10.21 26.13; 3.69 7.20 25.84; 1.14 10.59 24.59; 3.95 6.79 24.30; -4.44 6.30 24.14; -1.97 5.49 23.84; -3.52 5.05 23.69; 3.72 8.13 23.41; 1.13 11.51 22.16; 3.40 8.55 21.89; 1.84 8.97 21.80; -0.65 2.95 21.43; 0.92 10.18 21.27; 3.65 7.25 20.97; 1.34 10.54 19.76; 3.98 6.71 19.49; -4.40 6.19 19.48; -1.98 5.52 18.78; -3.52 5.01 18.84; 3.84 7.89 18.42; 0.86 11.52 17.36; 3.47 8.69 17.09; 1.93 9.17 17.22; -0.50 3.11 17.02; 1.06 10.25 16.35; 3.60 7.76 15.75; -0.64 5.30 6.00; -3.36 5.30 6.29; -1.76 6.67 7.92; -4.43 6.67 8.24; -2.93 5.30 9.95; -0.66 6.66 10.29; -4.12 6.68 11.98; -1.81 5.36 12.31; -0.24 6.68 14.03; -2.94 6.61 14.29; -0.64 8.04 6.00; -3.36 8.04 6.29; -1.76 9.41 7.92; 0.52 2.56 8.24; -2.95 8.04 9.95; -0.66 9.41 10.30; 0.82 2.55 11.99; -1.82 8.03 12.35; -0.23 9.43 13.97; -2.96 9.42 14.20; -0.64 10.78 6.00; 1.60 3.93 6.29; 3.19 5.30 7.92; 0.52 5.30 8.24; 2.02 3.93 9.96; -0.65 12.16 10.30; 0.84 5.32 12.01; -1.83 10.78 12.36; -0.21 12.16 13.95; 1.99 5.31 14.25; 4.32 6.67 6.00; 1.60 6.67 6.29; 3.19 8.04 7.92; 0.52 8.04 8.24; 2.01 6.67 9.96; -0.67 1.19 10.28; 0.82 8.03 11.99; 3.11 6.67 12.35; -0.26 1.17 13.98; 2.04 8.03 14.31; -0.64 2.56 6.00; 1.60 9.41 6.29; -1.76 3.93 7.92; 0.52 10.78 8.24; 2.02 9.41 9.96; -0.66 3.94 10.31; 0.85 10.78 12.01; -1.82 2.51 12.33; -0.26 3.94 13.96; 2.02 10.80 14.24"}, "run_times": ["structure search with the learned potential PET-MAD and D3 (170 atoms): 411 s on 16 vCPUs (Intel Xeon).", "r²SCAN+rVV10 relaxation of the stack in our DFT code (170 atoms): 394 s on 32 vCPUs (AMD EPYC).", "r²SCAN+rVV10 gating of the stack with frozen ions in our DFT code (170 atoms): 751 s on 16 vCPUs (AMD EPYC).", "r²SCAN+rVV10 gating of the stack with relaxed ions in our DFT code (170 atoms): 2,913 s on 32 vCPUs (AMD EPYC).", "r²SCAN+rVV10 dielectric response of the bulk crystal in our DFT code (12 atoms): 39 s on 16 vCPUs (AMD EPYC)."]}